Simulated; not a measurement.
{"material": "amorphous Si₀.₇Al₀.₃O₁.₈₅ on monolayer MoTe₂", "family": "amorphous insulators on monolayer channels", "design": {"channel": "MoTe2", "host": "Si", "guest": "Al", "share": 0.3, "nitrogen": 0}, "what": "one periodic stack of amorphous Si₀.₇Al₀.₃O₁.₈₅ and monolayer MoTe₂, with two interfaces", "formula": "Al16Mo12H8O104Si38Te24", "method": "A stack is periodic, with one perfect trigonal prismatic sheet of 12 formula units between the two faces of a film of the insulator. The film was melted and quenched alone by the learned potential PET-MAD, with every mass set to 25 u, and four hydrogens on each face, which extra anions balance (two H₂O in an oxide). Restraints kept it within 21 Å, the anions apart, and each hydrogen on an anion near its face. That potential, with D3's dispersion, laid the sheet on the film and set the stack's height. Then r²SCAN+rVV10 relaxed its atoms for up to about eight steps at Γ, and r²SCAN at one other k-point lined up the sheet and the film's middle by the potentials at their atoms. The insulator's edges are medians over 6 cells of the glass alone, which PET-MAD quenched and r²SCAN relaxed. They are from PBE0 with 1/ε∞ of exact exchange, in one snapshot of PET-MAD's zero-point and 300 K vibrations. The sheet is cut from the 2H crystal, as r²SCAN+rVV10 relaxes that. Its edges are the free sheet's in HSE06, each moved as spin–orbit coupling moves r²SCAN's. The code is our DFT code, but for the crystal, the spin–orbit shifts and the glass's ε∞, which are VASP's.", "check_against_measurements": {"summary": "This method failed its check, against 20 barriers for holes by photoemission on MoS₂ and WS₂ of one or more layers. A change of insulator was 1.31 eV off (root mean square), where 0.5 was allowed and predicting no change gives 1.28. The values were 1.0 eV off, and the worst, one each of TiO₂ and ZnO, 2.5 eV. Three changes of channel on silica were 0.95 eV off, against 0.57. Six conduction edges by internal photoemission were from 0.4 eV too low to 1.4 eV too high. These figures are from before hydrogen was tethered to the anions in the melt. The channel's gap, which the barrier for electrons subtracts, is unchecked, as are the density, the permittivity and the bonds.", "properties": {}}, "caveats": ["The barriers rest on the dipoles of the film's faces, which the potential and the assumed amount of hydrogen set, and the standard errors leave that out. The potential feels no long-range field, and nothing keeps a film unpolarised. So a stack's barriers are for the film's middle, between faces whose own can differ by 2 eV. An insulator that is grown on a sheet may meet it quite differently, and its screening of the sheet's gap isn't included.", "A stack has a gap if r²SCAN gives it over 0.3 eV at its one k-point. The others are averaged in, and the mean is unsound if they are the majority.", "By our own rule, a cell is partly crystallised if its cations' strongest Bragg peak is over half a perfect crystal's. Glassy ones have 0.15 to 0.4 of it, and some lie between.", "The hybrid's gaps of these glasses can miss those of real films by about 2 eV either way. Silica's is 9.9 eV against a measured 8.9 (Afanas'ev and Stesmans, 2000).", "The quick quench leaves defects in some films, such as molecules of water, or silicon with under four anions."], "against_photoemission": "This very pair wasn't compared. In the check's SiO₂ on multilayer MoTe₂, the insulator's conduction edge over the channel's valence edge is 0.28 eV below one group's measured value. This design may miss by another amount.", "this_stack": {"electron_barrier_ev": 1.879, "hole_barrier_ev": 5.686, "r2scan_gap_at_one_k_point_ev": 1.527}, "mean_of_all_stacks": {"electron_barrier_ev": 2.535, "hole_barrier_ev": 5.03, "percent_with_a_gap": 100.0}, "partly_crystallised": false, "strongest_bragg_peak_of_the_cations": 0.147, "closest_pair_across_without_hydrogen": {"atoms": "Te–O", "angstrom": 3.12}, "hydrogens_on_no_anion": 0, "oxygens_with_two_or_more_hydrogens": 1, "silicons_with_under_four_anions": 0, "quench_ps": 13.8, "structure_from_learned_potential": {"lattice_angstrom": [[12.271, 0.0, 0.0], [-6.135, 10.627, 0.0], [0.0, 0.0, 27.1]], "sites_fractional": [["Mo", 0.1732, 0.6569, 0.0724], ["Te", 0.8389, 0.3227, 0.0067], ["Te", 0.8409, 0.3257, 0.1395], ["Mo", 0.3403, 0.9901, 0.0731], ["Te", 0.0065, 0.6568, 0.006], ["Te", 0.0058, 0.6584, 0.1375], ["Mo", 0.1738, 0.1578, 0.0728], ["Te", 0.8393, 0.8245, 0.0065], ["Te", 0.8404, 0.823, 0.1394], ["Mo", 0.3411, 0.4901, 0.0725], ["Te", 0.0056, 0.156, 0.0069], ["Te", 0.008, 0.1583, 0.1397], ["Mo", 0.5057, 0.8233, 0.0739], ["Te", 0.173, 0.4893, 0.0068], ["Te", 0.1748, 0.4898, 0.1381], ["Mo", 0.5067, 0.324, 0.0732], ["Te", 0.1744, 0.9908, 0.0064], ["Te", 0.173, 0.9905, 0.1388], ["Mo", 0.674, 0.6575, 0.073], ["Te", 0.3406, 0.3233, 0.0064], ["Te", 0.3401, 0.3242, 0.1394], ["Mo", 0.8409, 0.9904, 0.074], ["Te", 0.5074, 0.6585, 0.0068], ["Te", 0.5066, 0.656, 0.1394], ["Mo", 0.6733, 0.1578, 0.0739], ["Te", 0.3401, 0.8232, 0.0069], ["Te", 0.3384, 0.8229, 0.1395], ["Mo", 0.8393, 0.4903, 0.0725], ["Te", 0.5073, 0.1572, 0.0072], ["Te", 0.5061, 0.1575, 0.1398], ["Mo", 0.0063, 0.8244, 0.0721], ["Te", 0.6727, 0.4903, 0.0066], ["Te", 0.6734, 0.4907, 0.1395], ["Mo", 0.0061, 0.3233, 0.073], ["Te", 0.6741, 0.9901, 0.0088], ["Te", 0.673, 0.9903, 0.14], ["O", 0.7461, 0.4535, 0.7021], ["O", 0.4833, 0.5971, 0.2886], ["Si", 0.0727, 0.624, 0.7568], ["O", 0.6798, 0.667, 0.4732], ["O", 0.9069, 0.7142, 0.673], ["O", 0.6505, 0.5909, 0.3815], ["Al", 0.3156, 0.0759, 0.4735], ["Si", 0.0556, 0.7766, 0.6733], ["Al", 0.9279, 0.6995, 0.8273], ["O", 0.0274, 0.9963, 0.3608], ["Al", 0.756, 0.6136, 0.689], ["Si", 0.4238, 0.8571, 0.7129], ["O", 0.478, 0.4366, 0.446], ["O", 0.1117, 0.9322, 0.6871], ["O", 0.1112, 0.2386, 0.5128], ["Si", 0.2165, 0.4877, 0.3251], ["Al", 0.2523, 0.785, 0.4601], ["O", 0.2243, 0.4887, 0.6599], ["O", 0.9508, 0.2715, 0.8171], ["O", 0.3183, 0.7118, 0.7032], ["Si", 0.6602, 0.8869, 0.6804], ["Si", 0.8254, 0.7492, 0.4538], ["Si", 0.7699, 0.4338, 0.5556], ["O", 0.5792, 0.1021, 0.5907], ["O", 0.0401, 0.0978, 0.6587], ["O", 0.1074, 0.7306, 0.6287], ["O", 0.5038, 0.3015, 0.6734], ["Al", 0.0349, 0.7091, 0.5708], ["O", 0.4379, 0.3557, 0.2631], ["O", 0.9394, 0.8231, 0.4903], ["O", 0.7449, 0.0185, 0.8822], ["O", 0.2575, 0.1611, 0.705], ["O", 0.4588, 0.9584, 0.667], ["O", 0.32, 0.9434, 0.4438], ["O", 0.9601, 0.8183, 0.7853], ["Si", 0.9782, 0.1156, 0.5], ["O", 0.7838, 0.2677, 0.3459], ["Si", 0.0202, 0.5257, 0.288], ["O", 0.7935, 0.9135, 0.7051], ["O", 0.6061, 0.7736, 0.6411], ["O", 0.0904, 0.5253, 0.7245], ["Si", 0.1647, 0.7029, 0.8615], ["Si", 0.572, 0.5893, 0.4311], ["Si", 0.5384, 0.62, 0.6489], ["Si", 0.3698, 0.0288, 0.782], ["Si", 0.694, 0.1217, 0.3582], ["O", 0.0195, 0.8428, 0.5773], ["O", 0.7623, 0.2613, 0.4544], ["O", 0.1009, 0.7469, 0.726], ["O", 0.237, 0.1066, 0.6135], ["Al", 0.5124, 0.3408, 0.4877], ["O", 0.305, 0.65, 0.3158], ["O", 0.5576, 0.8622, 0.7234], ["O", 0.1887, 0.2426, 0.397], ["O", 0.8221, 0.8431, 0.4117], ["Si", 0.4603, 0.7138, 0.2987], ["O", 0.3344, 0.7093, 0.4895], ["O", 0.2652, 0.4868, 0.3801], ["O", 0.003, 0.0673, 0.4475], ["Si", 0.1478, 0.3835, 0.5084], ["Si", 0.8854, 0.8762, 0.357], ["O", 0.87, 0.4396, 0.2782], ["O", 0.7943, 0.4915, 0.3572], ["O", 0.6927, 0.018, 0.6525], ["Si", 0.1093, 0.0951, 0.4057], ["O", 0.3824, 0.0619, 0.5363], ["Al", 0.091, 0.95, 0.7578], ["Si", 0.847, 0.2149, 0.7725], ["O", 0.0921, 0.5649, 0.235], ["Si", 0.6701, 0.5812, 0.8003], ["O", 0.9216, 0.566, 0.7777], ["O", 0.4798, 0.7965, 0.2496], ["Si", 0.7602, 0.3747, 0.3204], ["O", 0.0717, 0.4411, 0.3162], ["O", 0.7739, 0.6457, 0.8434], ["O", 0.2595, 0.416, 0.2873], ["O", 0.0466, 0.7252, 0.8675], ["O", 0.4381, 0.0438, 0.8349], ["Al", 0.3111, 0.0095, 0.3771], ["O", 0.1775, 0.7508, 0.5256], ["O", 0.6558, 0.4124, 0.5183], ["Si", 0.0197, 0.9246, 0.5325], ["O", 0.535, 0.5653, 0.8057], ["O", 0.2591, 0.4546, 0.4676], ["O", 0.7377, 0.671, 0.7484], ["Si", 0.4928, 0.0276, 0.5446], ["O", 0.2818, 0.8811, 0.344], ["Al", 0.3184, 0.6032, 0.436], ["Al", 0.9364, 0.0729, 0.7064], ["O", 0.4171, 0.3945, 0.3503], ["O", 0.4807, 0.589, 0.7028], ["Si", 0.405, 0.2483, 0.721], ["Al", 0.2161, 0.7253, 0.3478], ["Al", 0.4231, 0.5044, 0.7572], ["O", 0.1983, 0.4367, 0.563], ["O", 0.4114, 0.3589, 0.752], ["O", 0.1669, 0.0176, 0.5144], ["O", 0.3851, 0.1437, 0.3437], ["O", 0.8176, 0.3318, 0.5437], ["Si", 0.2856, 0.5303, 0.606], ["Si", 0.7936, 0.6155, 0.3731], ["O", 0.727, 0.0863, 0.792], ["O", 0.6544, 0.0316, 0.3075], ["O", 0.5819, 0.1044, 0.3949], ["O", 0.2862, 0.6593, 0.591], ["Al", 0.8358, 0.8542, 0.7639], ["O", 0.9538, 0.0094, 0.5409], ["Si", 0.6892, 0.934, 0.3376], ["O", 0.2185, 0.057, 0.4185], ["Si", 0.6889, 0.9627, 0.8263], ["O", 0.9882, 0.012, 0.7542], ["Si", 0.6459, 0.3327, 0.6624], ["O", 0.797, 0.3164, 0.764], ["O", 0.2323, 0.6827, 0.41], ["O", 0.5057, 0.2096, 0.4546], ["O", 0.9038, 0.1888, 0.7236], ["Al", 0.2864, 0.1275, 0.5559], ["Si", 0.2372, 0.5583, 0.7125], ["O", 0.746, 0.0334, 0.3842], ["O", 0.8604, 0.6597, 0.2365], ["O", 0.3569, 0.2392, 0.5089], ["Si", 0.4472, 0.9325, 0.8634], ["Si", 0.1583, 0.0783, 0.6626], ["O", 0.1621, 0.6627, 0.804], ["O", 0.7438, 0.8779, 0.8061], ["O", 0.428, 0.5538, 0.6064], ["Si", 0.8674, 0.2849, 0.498], ["O", 0.7042, 0.3928, 0.6102], ["O", 0.0669, 0.6464, 0.3226], ["O", 0.4741, 0.6375, 0.4239], ["O", 0.871, 0.7417, 0.3376], ["O", 0.226, 0.9923, 0.789], ["O", 0.5748, 0.0607, 0.4945], ["Si", 0.3063, 0.7451, 0.5451], ["O", 0.5546, 0.8032, 0.3415], ["Al", 0.3231, 0.3855, 0.4062], ["O", 0.8953, 0.5716, 0.556], ["O", 0.5143, 0.987, 0.9167], ["O", 0.6204, 0.3188, 0.3025], ["O", 0.3044, 0.8185, 0.873], ["O", 0.6459, 0.582, 0.6445], ["O", 0.281, 0.5072, 0.7583], ["O", 0.6534, 0.2072, 0.6744], ["O", 0.1392, 0.5864, 0.8978], ["O", 0.4449, 0.1581, 0.7508], ["O", 0.02, 0.3875, 0.4908], ["O", 0.377, 0.9127, 0.7562], ["O", 0.798, 0.9054, 0.32], ["O", 0.6765, 0.4494, 0.7904], ["O", 0.5364, 0.8892, 0.8347], ["O", 0.8618, 0.6535, 0.4265], ["O", 0.4244, 0.8801, 0.5564], ["Si", 0.7831, 0.4371, 0.7612], ["O", 0.8674, 0.1514, 0.5024], ["Si", 0.5952, 0.0705, 0.6474], ["Si", 0.4034, 0.4432, 0.2946], ["Al", 0.4676, 0.283, 0.3152], ["Si", 0.6102, 0.1629, 0.4506], ["H", 0.836, 0.5736, 0.2439], ["H", 0.8711, 0.6993, 0.2684], ["H", 0.1082, 0.645, 0.2224], ["H", 0.5159, 0.886, 0.2554], ["H", 0.1984, 0.5572, 0.8946], ["H", 0.0372, 0.3189, 0.8065], ["H", 0.6035, 0.0139, 0.9142], ["H", 0.8285, 0.0906, 0.8816]]}, "structure_after_r2scan": {"lattice_angstrom": [[12.271, 0.0, 0.0], [-6.135, 10.627, 0.0], [0.0, 0.0, 27.1]], "sites_fractional": [["Mo", 0.1385, 0.6141, 0.0761], ["Te", 0.8019, 0.279, 0.0091], ["Te", 0.8049, 0.2797, 0.1428], ["Mo", 0.3054, 0.9465, 0.0765], ["Te", 0.9708, 0.6137, 0.0103], ["Te", 0.9715, 0.6137, 0.1417], ["Mo", 0.139, 0.1153, 0.0757], ["Te", 0.8058, 0.7804, 0.0097], ["Te", 0.8053, 0.7819, 0.1431], ["Mo", 0.3061, 0.4457, 0.0754], ["Te", 0.971, 0.1124, 0.009], ["Te", 0.9721, 0.1141, 0.1423], ["Mo", 0.4691, 0.7792, 0.0769], ["Te", 0.1375, 0.4461, 0.01], ["Te", 0.1371, 0.4431, 0.1403], ["Mo", 0.4703, 0.2814, 0.0775], ["Te", 0.1388, 0.9465, 0.0101], ["Te", 0.1388, 0.9484, 0.1422], ["Mo", 0.6401, 0.6152, 0.0767], ["Te", 0.3061, 0.2803, 0.0091], ["Te", 0.303, 0.2806, 0.1429], ["Mo", 0.8063, 0.9466, 0.0762], ["Te", 0.4732, 0.615, 0.0099], ["Te", 0.4705, 0.612, 0.1426], ["Mo", 0.6377, 0.1147, 0.0763], ["Te", 0.3047, 0.7801, 0.0099], ["Te", 0.3026, 0.7795, 0.1431], ["Mo", 0.8046, 0.4453, 0.0766], ["Te", 0.4706, 0.1167, 0.0109], ["Te", 0.4714, 0.1135, 0.1432], ["Mo", 0.9709, 0.781, 0.0767], ["Te", 0.6378, 0.4464, 0.0108], ["Te", 0.6398, 0.4484, 0.1434], ["Mo", 0.9679, 0.2775, 0.0751], ["Te", 0.6383, 0.9456, 0.0113], ["Te", 0.6386, 0.9475, 0.1423], ["O", 0.752, 0.4667, 0.7019], ["O", 0.4996, 0.6034, 0.2843], ["Si", 0.0751, 0.6393, 0.7572], ["O", 0.7029, 0.6766, 0.4712], ["O", 0.9104, 0.7256, 0.6706], ["O", 0.6637, 0.61, 0.3787], ["Al", 0.3276, 0.0872, 0.4716], ["Si", 0.0594, 0.7888, 0.6716], ["Al", 0.931, 0.716, 0.8299], ["O", 0.0445, 0.0073, 0.3565], ["Al", 0.7605, 0.6262, 0.6885], ["Si", 0.4284, 0.8724, 0.7129], ["O", 0.4936, 0.449, 0.4415], ["O", 0.1143, 0.9439, 0.6848], ["O", 0.1197, 0.2542, 0.5082], ["Si", 0.2411, 0.4938, 0.3305], ["Al", 0.2712, 0.7991, 0.4587], ["O", 0.2281, 0.5034, 0.6621], ["O", 0.9558, 0.2846, 0.8166], ["O", 0.322, 0.7278, 0.7026], ["Si", 0.6624, 0.8975, 0.6793], ["Si", 0.845, 0.7585, 0.4483], ["Si", 0.7756, 0.4406, 0.5556], ["O", 0.5856, 0.119, 0.5912], ["O", 0.0431, 0.1104, 0.6577], ["O", 0.1127, 0.7433, 0.6272], ["O", 0.5105, 0.3146, 0.6733], ["Al", 0.0428, 0.7172, 0.5684], ["O", 0.4486, 0.3569, 0.2559], ["O", 0.9644, 0.8343, 0.4825], ["O", 0.7455, 0.0225, 0.8832], ["O", 0.2643, 0.1728, 0.7014], ["O", 0.4643, 0.9751, 0.6674], ["O", 0.335, 0.9564, 0.4427], ["O", 0.962, 0.8299, 0.7857], ["Si", 0.9899, 0.1287, 0.4945], ["O", 0.7892, 0.2738, 0.3485], ["Si", 0.0428, 0.5255, 0.2929], ["O", 0.7957, 0.9235, 0.7037], ["O", 0.6061, 0.7838, 0.64], ["O", 0.0945, 0.5412, 0.7252], ["Si", 0.1686, 0.717, 0.8624], ["Si", 0.591, 0.6067, 0.43], ["Si", 0.5406, 0.6304, 0.649], ["Si", 0.3733, 0.0424, 0.7824], ["Si", 0.7006, 0.1266, 0.3584], ["O", 0.025, 0.85, 0.572], ["O", 0.7661, 0.2683, 0.455], ["O", 0.1024, 0.7608, 0.7251], ["O", 0.2342, 0.1154, 0.6098], ["Al", 0.5229, 0.3517, 0.4858], ["O", 0.3251, 0.6539, 0.3192], ["O", 0.5614, 0.8755, 0.7226], ["O", 0.2137, 0.2532, 0.3904], ["O", 0.8399, 0.8558, 0.4083], ["Si", 0.4764, 0.7189, 0.297], ["O", 0.3646, 0.7429, 0.4896], ["O", 0.3005, 0.4954, 0.3845], ["O", 0.0203, 0.0868, 0.4415], ["Si", 0.1486, 0.3977, 0.513], ["Si", 0.9015, 0.8881, 0.3531], ["O", 0.8942, 0.4404, 0.2809], ["O", 0.7882, 0.4917, 0.353], ["O", 0.6958, 0.0287, 0.6511], ["Si", 0.1266, 0.1066, 0.4009], ["O", 0.3902, 0.0761, 0.5358], ["Al", 0.0925, 0.9582, 0.7568], ["Si", 0.8511, 0.2268, 0.7728], ["O", 0.124, 0.5615, 0.2426], ["Si", 0.6737, 0.5926, 0.7998], ["O", 0.9241, 0.579, 0.7772], ["O", 0.4848, 0.7983, 0.249], ["Si", 0.772, 0.3794, 0.3169], ["O", 0.095, 0.4475, 0.3264], ["O", 0.7755, 0.6576, 0.8432], ["O", 0.2783, 0.4202, 0.2911], ["O", 0.0518, 0.7419, 0.868], ["O", 0.4405, 0.0562, 0.835], ["Al", 0.3292, 0.0196, 0.3749], ["O", 0.188, 0.7593, 0.5234], ["O", 0.6633, 0.4216, 0.5177], ["Si", 0.0316, 0.9339, 0.5268], ["O", 0.5384, 0.5759, 0.8052], ["O", 0.2621, 0.492, 0.4791], ["O", 0.7418, 0.6823, 0.7478], ["Si", 0.498, 0.0395, 0.5462], ["O", 0.2989, 0.8875, 0.3443], ["Al", 0.3407, 0.6188, 0.4399], ["Al", 0.9387, 0.0841, 0.7053], ["O", 0.4502, 0.4019, 0.3429], ["O", 0.4857, 0.6034, 0.7032], ["Si", 0.409, 0.2609, 0.7201], ["Al", 0.2346, 0.7316, 0.3483], ["Al", 0.4263, 0.5182, 0.7573], ["O", 0.1873, 0.4265, 0.5708], ["O", 0.4106, 0.3712, 0.7498], ["O", 0.1789, 0.031, 0.511], ["O", 0.4005, 0.1519, 0.3398], ["O", 0.8136, 0.3309, 0.5451], ["Si", 0.2851, 0.5343, 0.6075], ["Si", 0.8024, 0.6242, 0.3662], ["O", 0.7319, 0.0992, 0.7931], ["O", 0.6623, 0.0383, 0.3076], ["O", 0.5872, 0.1053, 0.3958], ["O", 0.2895, 0.6612, 0.587], ["Al", 0.8386, 0.8658, 0.7632], ["O", 0.9633, 0.017, 0.5331], ["Si", 0.703, 0.9432, 0.3361], ["O", 0.2331, 0.0663, 0.4156], ["Si", 0.6924, 0.9741, 0.8269], ["O", 0.9913, 0.0214, 0.752], ["Si", 0.6528, 0.3462, 0.6627], ["O", 0.8005, 0.3283, 0.764], ["O", 0.2529, 0.6924, 0.4107], ["O", 0.5129, 0.2176, 0.4534], ["O", 0.9046, 0.1984, 0.7233], ["Al", 0.2934, 0.1424, 0.5535], ["Si", 0.2416, 0.5753, 0.714], ["O", 0.7553, 0.0399, 0.3839], ["O", 0.7821, 0.593, 0.2574], ["O", 0.3672, 0.2534, 0.5064], ["Si", 0.4517, 0.9456, 0.8639], ["Si", 0.1611, 0.0901, 0.6604], ["O", 0.1643, 0.6797, 0.8041], ["O", 0.7463, 0.8895, 0.8048], ["O", 0.428, 0.5583, 0.6075], ["Si", 0.8692, 0.29, 0.499], ["O", 0.7101, 0.4059, 0.6103], ["O", 0.0829, 0.6482, 0.326], ["O", 0.4988, 0.6619, 0.4293], ["O", 0.8851, 0.7542, 0.3337], ["O", 0.2289, 0.0058, 0.7873], ["O", 0.5789, 0.0675, 0.4957], ["Si", 0.3183, 0.7592, 0.5448], ["O", 0.5738, 0.8076, 0.3394], ["Al", 0.3577, 0.3865, 0.3956], ["O", 0.9039, 0.5765, 0.5549], ["O", 0.5175, 0.9986, 0.9168], ["O", 0.6353, 0.3118, 0.2941], ["O", 0.3093, 0.8308, 0.8725], ["O", 0.6492, 0.5938, 0.6444], ["O", 0.2872, 0.5257, 0.7595], ["O", 0.6614, 0.2214, 0.6749], ["O", 0.1389, 0.5983, 0.8973], ["O", 0.4486, 0.1724, 0.7511], ["O", 0.0189, 0.3978, 0.4958], ["O", 0.3807, 0.927, 0.7559], ["O", 0.8159, 0.9223, 0.3172], ["O", 0.6791, 0.4604, 0.7897], ["O", 0.5397, 0.9027, 0.8337], ["O", 0.875, 0.6606, 0.4193], ["O", 0.4274, 0.8944, 0.5625], ["Si", 0.7877, 0.4496, 0.7613], ["O", 0.8749, 0.1589, 0.4989], ["Si", 0.6013, 0.085, 0.6477], ["Si", 0.4238, 0.4496, 0.2885], ["Al", 0.4852, 0.2838, 0.3058], ["Si", 0.6154, 0.1676, 0.4508], ["H", 0.8426, 0.5753, 0.2423], ["H", 0.82, 0.6825, 0.2526], ["H", 0.0986, 0.5922, 0.2145], ["H", 0.5157, 0.8874, 0.2513], ["H", 0.2076, 0.5879, 0.9083], ["H", 0.0424, 0.3399, 0.8079], ["H", 0.605, 0.0191, 0.9171], ["H", 0.8318, 0.0877, 0.8869]]}, "definitions": "The barrier for holes is the channel's valence edge less the insulator's, and that for electrons is the insulator's conduction edge less the channel's. By our own rule, the glass's valence edge passes over one filled level for every 20 anions, which in oxides usually puts it 0.2 to 0.7 eV under the highest, and with nitrogen can put it further. Its conduction edge passes over up to as many empty levels that are spread over fewer than ten atoms.", "run_times": ["r²SCAN and HSE06 on the channel in our DFT code, 2 runs (3 to 12 atoms): 17 to 235 s each on 16 vCPUs (AMD EPYC, Intel Xeon).", "melt, quench and vibrations of the glass with PET-MAD, 6 runs (114 atoms): 998 to 3,211 s each on 4 vCPUs (AMD EPYC, Intel Xeon).", "r²SCAN relaxation of the glass in our DFT code, 6 runs (114 atoms): 89 to 119 s each on 16 vCPUs (AMD EPYC).", "levels of the glass in our DFT code, once with HSE06 and twice with dielectric-dependent PBE0, 6 runs (114 atoms): 182 to 553 s each on 16 vCPUs (AMD EPYC).", "melt and quench of the film with PET-MAD, 16 runs (166 atoms): 1,006 to 2,527 s each on 4 vCPUs (AMD EPYC, Intel Xeon).", "relaxation of the sheet on the film with PET-MAD and D3, 16 runs (202 atoms): 273 to 831 s each on 4 vCPUs (AMD EPYC, Intel Xeon).", "r²SCAN+rVV10 relaxation of the stack in our DFT code, 16 runs (202 atoms): 99 to 163 s each on 16 vCPUs (AMD EPYC, Intel Xeon)."]}